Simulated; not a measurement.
{"formula": "ZnGa3ON3", "space_group": "P1", "property": "effective masses", "method": {"name": "r²SCAN without spin–orbit coupling or phonons, as the bare bands' conductivity masses, averaged over each edge's carriers at 300 K", "program": "The DFT code and BoltzTraP2 26.3.1", "known_error": "In our tests against HSE06 with spin–orbit coupling, r²SCAN's mean masses were 8% off for the electrons of 12 semiconductors and 13% off for the holes of nine, which were mostly too light."}, "notes": ["A carrier's mass is the harmonic mean over directions.", "The distance to the next band is the least at one k-point, among the states within 0.1 eV of the edge.", "The remaining notes are on the crystal's structure and ground state.", "The gap of an oxide of Zn, Cd, In or tetravalent Sn in r²SCAN is often half the real one."], "structure": {"cell": {"a": 6.395, "b": 6.395, "c": 10.393, "alpha": 90.03, "beta": 90.05, "gamma": 119.99}, "sites": [["Zn", "1a", 0, 0, 0], ["Zn", "1a", 0.1609, 0.8238, 0.2469], ["Zn", "1a", 0.4902, 0.496, 0.4992], ["Zn", "1a", 0.6615, 0.8387, 0.7503], ["Ga", "1a", 0.1494, 0.3239, 0.7559], ["Ga", "1a", 0.1569, 0.3376, 0.2557], ["Ga", "1a", 0.1579, 0.8303, 0.7543], ["Ga", "1a", 0.4832, 0.9973, 0.0055], ["Ga", "1a", 0.4829, 0.487, 0.0044], ["Ga", "1a", 0.5011, 0.0031, 0.5057], ["Ga", "1a", 0.6481, 0.828, 0.2561], ["Ga", "1a", 0.6577, 0.3231, 0.7541], ["Ga", "1a", 0.6584, 0.3285, 0.2543], ["Ga", "1a", 0.983, 0.4841, 0.5039], ["Ga", "1a", 0.985, 0.0023, 0.5061], ["Ga", "1a", 0.9913, 0.4963, 0.0042], ["O", "1a", 0.1554, 0.8286, 0.4501], ["O", "1a", 0.4846, 0.4846, 0.7016], ["O", "1a", 0.6442, 0.8216, 0.9498], ["O", "1a", 0.9831, 1.0011, 0.1995], ["N", "1a", 0.1498, 0.326, 0.4403], ["N", "1a", 0.1599, 0.338, 0.9402], ["N", "1a", 0.16, 0.8228, 0.9407], ["N", "1a", 0.4841, 0.9993, 0.69], ["N", "1a", 0.4898, 0.4957, 0.1915], ["N", "1a", 0.4992, 0.0016, 0.1899], ["N", "1a", 0.6564, 0.3294, 0.9406], ["N", "1a", 0.6594, 0.3262, 0.4404], ["N", "1a", 0.6602, 0.8367, 0.441], ["N", "1a", 0.9837, 0.4865, 0.19], ["N", "1a", 0.9896, 0.4962, 0.6905], ["N", "1a", 0.9998, 0.9996, 0.6908]], "relaxed_in": "r²SCAN", "starting_structure": "a calculated one from the Open Quantum Materials Database"}, "values": {"electron_mass_mₑ": 0.19, "electron_masses_by_direction_mₑ": {"at 20° from c": 0.19, "at 10° from the normal to the ac plane": 0.2, "at 22° from a": 0.2}, "electron_density_of_states_mass_mₑ": 0.19, "effective_density_of_conduction_states_at_300_K_per_cm3": 2e+18, "conduction_bottom_at": "Γ", "distance_to_the_next_conduction_band_eV": 1.88, "hole_mass_mₑ": 1.6, "hole_masses_by_direction_mₑ": {"at 26° from b": 0.86, "at 26° from the normal to the bc plane": 1.4, "along c": 27}, "hole_density_of_states_mass_mₑ": 2.5, "effective_density_of_valence_states_at_300_K_per_cm3": 9.9e+19, "valence_top_at": "Γ", "distance_to_the_next_valence_band_eV": 0.0}, "ground_state": {"method": "r²SCAN", "program": "dft", "energy_above_hull_meV_per_atom": 32, "magnetic_order": "none"}, "run_times": {"this_property": ["r²SCAN single point with band energies, 5 runs (32 atoms, 32 k-points): from 36 s (bands at 85 k-points) to 1.7 min (bands at 297 k-points) on 16 vCPUs (AMD EPYC), summing to 5.9 min.", "BoltzTraP2, band interpolation and Boltzmann transport (32 atoms, 7 bands, 619 irreducible k-points): 8 s on 4 vCPUs (AMD EPYC).", "Together these used 94 vCPU-minutes."]}}